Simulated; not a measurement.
{"formula": "La2Rh3Si5", "space_group": "Ibam", "property": "relaxed structure and formation energy", "method": {"name": "r²SCAN", "program": "dft", "known_error": "On alloys and other crystals with few anions or none in our tests, it missed measured formation enthalpies by 0.05 eV per atom and volumes by 1.5% on average. Its competing phases and elements may have used one too. Put on one zero, their energies agreed within 0.13 meV per atom in nine of ten, but about one magnetic run in fifty ended in another state."}, "notes": ["A learned potential took the relaxation's first steps, and DFT finished it. No distortion of lower symmetry was looked for, except any that an order of spins or orbitals brings, so the crystal may be unstable against one.", "The hull is built from a list of measured and predicted phases of these elements, in the same method. Most of those were relaxed by a learned potential and then loosely by DFT, which in a few left the potential's cell as it was.", "In our tests the cohesive energies of 22 transition metals missed by 0.4 eV per atom on average, and a compound carries its elements' errors in proportion.", "The states at the Fermi level are averaged over about 0.1 eV.", "A label such as Rh1 counts that element's sites, in the structure's order.", "The formation energy is relative to double hcp La, fcc Rh and diamond Si.", "Our list of phases has no other structure of this formula, so none was compared."], "values": {"formation_energy_eV_per_atom": -0.997, "energy_above_hull_meV_per_atom": 0, "cohesive_energy_eV_per_atom": 5.75, "band_gap_eV": 0.0, "states_at_fermi_level_per_eV_per_atom": 0.49, "unenhanced_sommerfeld_coefficient_mJ_per_K2_per_mol_of_atoms": 1.15, "density_g_per_cm3": 6.9, "volume_Å3_per_atom": 17.5, "magnetic_order": "none", "dimensions_of_bonding": 3, "is_polar": false, "nearest_neighbours_Å": {"Rh–Si": 2.44, "La–Si": 3.07}, "neighbours": {"La": "10 Si at 3.07 to 3.26 Å and 7 Rh at 3.17 to 3.44 Å", "Rh1": "6 Si (4 at 2.45 and 2 at 2.69 Å), 2 Rh at 2.93 Å and 4 La at 3.43 Å", "Rh2": "5 Si (3 at 2.44 and 2 at 2.47 Å) and 5 La at 3.17 to 3.44 Å", "Si1": "4 Rh at 2.47 Å, 2 Si at 2.93 Å and 4 La at 3.16 Å", "Si2": "3 Rh (2 at 2.44 and 1 at 2.69 Å), 2 Si at 2.53 Å and 4 La (2 at 3.24 and 2 at 3.26 Å) [2 more Si at 2.93 Å]", "Si3": "3 Rh (1 at 2.44 and 2 at 2.45 Å), 2 Si at 2.53 Å and 4 La (1 at 3.07, 2 at 3.17 and 1 at 3.23 Å)"}, "lowest_mixture_of_other_formulas": [{"formula": "LaRhSi3", "space_group": "I4mm", "share_of_atoms": 0.5, "formation_energy_eV_per_atom": -0.863, "structure_is_from": "the Materials Project"}, {"formula": "LaRh2Si2", "space_group": "I4/mmm", "share_of_atoms": 0.5, "formation_energy_eV_per_atom": -1.129, "structure_is_from": "the Materials Project"}], "energy_above_that_mixture_meV_per_atom": -1}, "measured": ["Measured: band gap 0 eV (oI40 (Co3Si5U2 type), a metal, no gap)."], "structure": {"cell": {"a": 10.027, "b": 11.903, "c": 5.866}, "sites": [["La", "8j", 0.2327, 0.3697, 0], ["Rh", "4a", 0, 0, 0.25], ["Rh", "8j", 0.1101, 0.6384, 0], ["Si", "4b", 0.5, 0, 0.25], ["Si", "8g", 0, 0.2261, 0.25], ["Si", "8j", 0.1492, 0.1075, 0]], "relaxed_in": "r²SCAN", "before_relaxation": {"source": "a calculated one from the Materials Project", "space_group": "Ibam", "cell": {"a": 10.023, "b": 11.893, "c": 5.871}, "sites": [["La", "8j", 0.2327, 0.3696, 0], ["Rh", "4a", 0, 0, 0.25], ["Rh", "8j", 0.1101, 0.6386, 0], ["Si", "4b", 0.5, 0, 0.25], ["Si", "8g", 0, 0.2255, 0.25], ["Si", "8j", 0.1495, 0.1076, 0]]}}, "notes_on_the_results": {"notes": ["The relaxed crystal is itself among the listed phases, one from the Materials Project, and the Materials Project or the COD lists a sample in its space group.", "No lower state came from starting with parallel or opposed spins."]}, "run_times": {"relaxation_and_ground_state": ["r²SCAN single point, 3 runs (20 atoms): from 13 s (96 k-points, light settings) to 22 s (32 k-points, spin-polarised) on 4 vCPUs (AMD EPYC), summing to 49 s.", "r²SCAN single point, 9 runs: from 9 s (20 atoms, 96 k-points, spin-polarised, light settings) to 38 s (40 atoms, 54 k-points, spin-polarised, light settings) on 16 vCPUs (AMD EPYC), summing to 2.9 min.", "r²SCAN relaxation (20 atoms, 144 k-points, 7 steps): 17 s on 16 vCPUs (AMD EPYC).", "r²SCAN single point with band energies (20 atoms, 144 k-points, bands at 122 k-points): 21 s on 16 vCPUs (AMD EPYC).", "Together these used 60 vCPU-minutes."]}}